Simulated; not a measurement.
{"material": "Ge/Zn₀.₃₇₅Cd₀.₆₂₅S₀.₆₂₅Se₀.₃₇₅ on GaAs(110)", "family": "junctions between semiconductors of different families", "design": {"substrate": "GaAs", "face": "110", "first": "Ge", "second": "Zn0.375Cd0.625S0.625Se0.375"}, "junction": "Ge/Zn₀.₃₇₅Cd₀.₆₂₅S₀.₆₂₅Se₀.₃₇₅ on GaAs(110)", "substrate": "GaAs", "face": "110", "method": "VASP. Each layer is strained to the substrate's lattice and relaxed in r²SCAN+rVV10. Its band edges are HSE06's, plus the shift that spin–orbit coupling gives the valence edge in r²SCAN. A superlattice of the two, relaxed in r²SCAN, lines them up. An alloy's conduction edge is the centre of its lowest unfolded valley. Its valence edge comes from the centre of its cell's three top levels, split again by the standard three-band formula, with its parents' calculated splitting under this strain and the cell's own strength of spin–orbit coupling.", "check_against_measurements": {"summary": "Against 14 measured junctions between families, the barrier for holes missed by 0.38 eV on average and by up to 0.75. Ten have germanium or its tin alloy as one side, six of them from one laboratory, and all ten steps came out too large in size. Only two join a III–V to a II–VI, and both came out about 0.2 eV too small. The other two, with silicon and copper chloride, came out 0.6 eV too small, and silicon-rich layers were left out of these rules after that was seen. Ten were measured on (001), where the offset depends on the interface's make-up, and all were calculated on (110). Barriers for electrons missed by 0.34 on average, their changes were no better than predicting none, and the gaps weren't scored.", "properties": {"barrier for holes": {"bar": "missed, with values 0.38 eV off on average against a bar of 0.34, though its error in a change is 0.17 where predicting no change has 0.49", "least_change_taken_as_resolved": "0.65 eV"}}, "failed": {"barrier for electrons": "an error in a change of 0.34 eV, against a bar of 0.17 and 0.33 for predicting no change"}}, "limits": "The atoms are at rest and the interfaces abrupt. Each layer is taken as coherent and uniform, whether or not it could be grown so. This method's gaps are mostly too small, by up to about 0.3 eV in cubic III–V compounds, 0.5 in cubic II–VI ones and 0.9 in ZnO, so it can close a narrow gap that is really open. Real interfaces between families mix and dope each other, which is left out. Against the centre of the top levels in cells of 256 atoms, in r²SCAN without spin–orbit coupling, an alloy's valence edge was mostly within 0.04 eV, but up to 0.12 too low in alloys of very unlike anions, whose highest, partly localised level lay up to 0.18 above it. The small cell also mixes the valleys, so the conduction edge can lie 0.3 eV above the cell's lowest level, and is then uncertain by about 0.1.", "definition": "A barrier is the step in energy that a carrier meets in passing from the first layer into the second, as the mean of the superlattice's two interfaces. For electrons it is the second layer's conduction edge less the first's, and for holes the first layer's valence edge less the second's.", "barriers_eV": {"HSE06": {"electrons": -0.323, "holes": 1.596}, "HSE06 with spin–orbit coupling": {"electrons": -0.323, "holes": 1.642}}, "alignment_as_calculated": "of type II, with electrons in the second layer and holes in the first, whose edges lie 0.39 eV apart (within the method's error of touching), though its smaller barrier is near enough to zero for the method's error to change the type", "first_layer": {"material": "Ge", "cell": "four atoms", "unstrained_a_by_Vegards_law_A": 5.65, "mean_strain_in_plane_percent": 0.02, "strain_along_growth_axis_percent": 0.04, "mean_tensile_stress_in_plane_GPa": -0.0, "mean_bond_lengths_A": {"Ge–Ge": 2.447}, "band_gap_eV": {"HSE06": 0.806, "HSE06 with spin–orbit coupling": 0.711}, "HSE06_valleys_above_conduction_edge_eV": {"L": [0.0, 0.0, -0.0, -0.0], "Γ": [0.08], "Δ": [0.24, 0.24, 0.24], "X": [0.44, 0.44, 0.44]}, "r2SCAN_splitting_of_top_two_valence_bands_eV": 0.002, "structure_before_relaxing": {"cell_A": [[3.996, 0.0, 0.0], [0.0, 5.651, 0.0], [0.0, 0.0, 3.995]], "symbols": ["Ge", "Ge", "Ge", "Ge"], "positions_A": [[0.0, 0.0, 0.999], [0.0, 1.413, 2.996], [1.998, 2.826, 2.996], [1.998, 4.238, 0.999]]}, "structure_after_relaxing": {"cell_A": [[3.996, 0.0, 0.0], [0.0, 5.651, 0.0], [0.0, 0.0, 3.997]], "symbols": ["Ge", "Ge", "Ge", "Ge"], "positions_A": [[0.0, 0.0, 0.999], [-0.0, 1.413, 2.998], [1.998, 2.826, 2.998], [1.998, 4.238, 0.999]]}}, "second_layer": {"material": "Zn0.375Cd0.625S0.625Se0.375", "cell": "one special quasirandom structure of 32 atoms", "unstrained_a_by_Vegards_law_A": 5.776, "mean_strain_in_plane_percent": -2.16, "strain_along_growth_axis_percent": 2.16, "mean_tensile_stress_in_plane_GPa": -1.9, "mean_bond_lengths_A": {"Cd–S": 2.521, "Cd–Se": 2.61, "Zn–S": 2.337, "Zn–Se": 2.451}, "band_gap_eV": {"HSE06": 2.08, "HSE06 with spin–orbit coupling": 2.031}, "HSE06_valleys_above_conduction_edge_eV": {"Γ": [0.0], "L": [1.84, 1.85, 1.51, 1.49], "X": [1.97, 1.97, 1.68], "Δ": [2.08, 2.09, 1.84]}, "splitting_of_top_two_valence_bands_from_its_parents_under_this_strain_eV": 0.093, "small_cells_own_highest_level_above_the_valence_edge_eV": 0.041, "structure_before_relaxing": {"cell_A": [[7.992, 0.0, 0.0], [0.0, 11.302, 0.0], [0.0, 0.0, 8.276]], "symbols": ["Zn", "Se", "Cd", "S", "Cd", "Se", "Zn", "Se", "Zn", "Se", "Cd", "Se", "Zn", "S", "Cd", "S", "Cd", "Se", "Cd", "S", "Cd", "S", "Zn", "S", "Zn", "S", "Cd", "S", "Cd", "S", "Cd", "S"], "positions_A": [[0.0, 0.0, 1.035], [0.0, 1.413, 3.104], [1.998, 2.826, 3.104], [1.998, 4.238, 1.035], [0.0, 0.0, 5.173], [0.0, 1.413, 7.242], [1.998, 2.826, 7.242], [1.998, 4.238, 5.173], [0.0, 5.651, 1.035], [0.0, 7.064, 3.104], [1.998, 8.476, 3.104], [1.998, 9.889, 1.035], [0.0, 5.651, 5.173], [0.0, 7.064, 7.242], [1.998, 8.476, 7.242], [1.998, 9.889, 5.173], [3.996, 0.0, 1.035], [3.996, 1.413, 3.104], [5.994, 2.826, 3.104], [5.994, 4.238, 1.035], [3.996, 0.0, 5.173], [3.996, 1.413, 7.242], [5.994, 2.826, 7.242], [5.994, 4.238, 5.173], [3.996, 5.651, 1.035], [3.996, 7.064, 3.104], [5.994, 8.476, 3.104], [5.994, 9.889, 1.035], [3.996, 5.651, 5.173], [3.996, 7.064, 7.242], [5.994, 8.476, 7.242], [5.994, 9.889, 5.173]]}, "structure_after_relaxing": {"cell_A": [[7.992, 0.0, 0.0], [0.0, 11.302, 0.0], [0.0, 0.0, 8.345]], "symbols": ["Zn", "Se", "Cd", "S", "Cd", "Se", "Zn", "Se", "Zn", "Se", "Cd", "Se", "Zn", "S", "Cd", "S", "Cd", "Se", "Cd", "S", "Cd", "S", "Zn", "S", "Zn", "S", "Cd", "S", "Cd", "S", "Cd", "S"], "positions_A": [[-0.072, 0.024, 1.01], [-0.025, 1.334, 3.034], [1.951, 3.018, 3.013], [2.016, 4.358, 0.884], [0.006, 0.008, 5.286], [-0.017, 1.528, 7.435], [2.032, 2.9, 7.401], [1.91, 4.21, 5.344], [-0.013, 5.555, 0.917], [-0.029, 6.729, 3.126], [2.008, 8.385, 3.134], [1.906, 9.928, 1.017], [-0.072, 5.591, 5.341], [-0.027, 6.836, 7.306], [1.96, 8.358, 7.286], [2.024, 9.793, 5.23], [4.057, 0.109, 0.953], [4.019, 1.466, 3.162], [6.044, 3.088, 3.101], [5.975, 4.332, 0.895], [3.996, 0.061, 5.354], [4.013, 1.664, 7.315], [5.964, 2.957, 7.337], [6.079, 4.209, 5.369], [4.008, 5.626, 0.978], [4.025, 6.869, 2.969], [5.99, 8.468, 3.075], [6.089, 9.93, 1.015], [4.052, 5.702, 5.227], [4.023, 6.955, 7.425], [6.036, 8.44, 7.343], [5.973, 9.797, 5.23]]}}, "superlattice_before_relaxing": {"cell_A": [[7.992, 0.0, 0.0], [0.0, 11.302, 0.0], [0.0, 0.0, 32.677]], "symbols": ["Ge", "Ge", "Ge", "Ge", "Ge", "Ge", "Ge", "Ge", "Ge", "Ge", "Ge", "Ge", "Ge", "Ge", "Ge", "Ge", "Ge", "Ge", "Ge", "Ge", "Ge", "Ge", "Ge", "Ge", "Ge", "Ge", "Ge", "Ge", "Ge", "Ge", "Ge", "Ge", "Ge", "Ge", "Ge", "Ge", "Ge", "Ge", "Ge", "Ge", "Ge", "Ge", "Ge", "Ge", "Ge", "Ge", "Ge", "Ge", "Ge", "Ge", "Ge", "Ge", "Ge", "Ge", "Ge", "Ge", "Ge", "Ge", "Ge", "Ge", "Ge", "Ge", "Ge", "Ge", "Zn", "Se", "Cd", "S", "Cd", "Se", "Zn", "Se", "Zn", "Se", "Cd", "Se", "Zn", "S", "Cd", "S", "Cd", "Se", "Cd", "S", "Cd", "S", "Zn", "S", "Zn", "S", "Cd", "S", "Cd", "S", "Cd", "S", "Zn", "Se", "Cd", "S", "Cd", "Se", "Zn", "Se", "Zn", "Se", "Cd", "Se", "Zn", "S", "Cd", "S", "Cd", "Se", "Cd", "S", "Cd", "S", "Zn", "S", "Zn", "S", "Cd", "S", "Cd", "S", "Cd", "S"], "positions_A": [[0.0, 0.0, 0.999], [0.0, 1.413, 2.998], [1.998, 2.826, 2.998], [1.998, 4.238, 0.999], [0.0, 0.0, 4.996], [0.0, 1.413, 6.994], [1.998, 2.826, 6.994], [1.998, 4.238, 4.996], [0.0, 0.0, 8.993], [0.0, 1.413, 10.991], [1.998, 2.826, 10.991], [1.998, 4.238, 8.993], [0.0, 0.0, 12.99], [0.0, 1.413, 14.988], [1.998, 2.826, 14.988], [1.998, 4.238, 12.99], [0.0, 5.651, 0.999], [0.0, 7.064, 2.998], [1.998, 8.477, 2.998], [1.998, 9.889, 0.999], [0.0, 5.651, 4.996], [0.0, 7.064, 6.994], [1.998, 8.477, 6.994], [1.998, 9.889, 4.996], [0.0, 5.651, 8.993], [0.0, 7.064, 10.991], [1.998, 8.477, 10.991], [1.998, 9.889, 8.993], [0.0, 5.651, 12.99], [0.0, 7.064, 14.988], [1.998, 8.477, 14.988], [1.998, 9.889, 12.99], [3.996, 0.0, 0.999], [3.996, 1.413, 2.998], [5.994, 2.826, 2.998], [5.994, 4.238, 0.999], [3.996, 0.0, 4.996], [3.996, 1.413, 6.994], [5.994, 2.826, 6.994], [5.994, 4.238, 4.996], [3.996, 0.0, 8.993], [3.996, 1.413, 10.991], [5.994, 2.826, 10.991], [5.994, 4.238, 8.993], [3.996, 0.0, 12.99], [3.996, 1.413, 14.988], [5.994, 2.826, 14.988], [5.994, 4.238, 12.99], [3.996, 5.651, 0.999], [3.996, 7.064, 2.998], [5.994, 8.477, 2.998], [5.994, 9.889, 0.999], [3.996, 5.651, 4.996], [3.996, 7.064, 6.994], [5.994, 8.477, 6.994], [5.994, 9.889, 4.996], [3.996, 5.651, 8.993], [3.996, 7.064, 10.991], [5.994, 8.477, 10.991], [5.994, 9.889, 8.993], [3.996, 5.651, 12.99], [3.996, 7.064, 14.988], [5.994, 8.477, 14.988], [5.994, 9.889, 12.99], [7.919, 0.024, 16.998], [7.966, 1.334, 19.021], [1.951, 3.018, 19.0], [2.016, 4.358, 16.871], [0.006, 0.008, 21.274], [7.975, 1.528, 23.423], [2.032, 2.9, 23.388], [1.91, 4.21, 21.332], [7.979, 5.555, 16.905], [7.963, 6.729, 19.114], [2.008, 8.385, 19.121], [1.906, 9.928, 17.005], [7.92, 5.591, 21.329], [7.964, 6.836, 23.294], [1.96, 8.358, 23.273], [2.024, 9.793, 21.217], [4.057, 0.109, 16.941], [4.019, 1.466, 19.15], [6.044, 3.088, 19.088], [5.975, 4.332, 16.882], [3.996, 0.061, 21.342], [4.013, 1.664, 23.302], [5.964, 2.957, 23.325], [6.079, 4.209, 21.356], [4.008, 5.626, 16.966], [4.025, 6.869, 18.956], [5.99, 8.468, 19.063], [6.089, 9.93, 17.003], [4.052, 5.702, 21.214], [4.023, 6.955, 23.412], [6.036, 8.44, 23.331], [5.973, 9.797, 21.218], [7.919, 0.024, 25.342], [7.966, 1.334, 27.366], [1.951, 3.018, 27.345], [2.016, 4.358, 25.216], [0.006, 0.008, 29.618], [7.975, 1.528, 31.767], [2.032, 2.9, 31.733], [1.91, 4.21, 29.676], [7.979, 5.555, 25.249], [7.963, 6.729, 27.459], [2.008, 8.385, 27.466], [1.906, 9.928, 25.349], [7.92, 5.591, 29.673], [7.964, 6.836, 31.639], [1.96, 8.358, 31.618], [2.024, 9.793, 29.562], [4.057, 0.109, 25.285], [4.019, 1.466, 27.494], [6.044, 3.088, 27.433], [5.975, 4.332, 25.227], [3.996, 0.061, 29.687], [4.013, 1.664, 31.647], [5.964, 2.957, 31.669], [6.079, 4.209, 29.701], [4.008, 5.626, 25.311], [4.025, 6.869, 27.301], [5.99, 8.468, 27.408], [6.089, 9.93, 25.348], [4.052, 5.702, 29.559], [4.023, 6.955, 31.757], [6.036, 8.44, 31.675], [5.973, 9.797, 29.562]]}, "superlattice_after_relaxing": {"cell_A": [[7.992, 0.0, 0.0], [0.0, 11.302, 0.0], [0.0, 0.0, 32.677]], "symbols": ["Ge", "Ge", "Ge", "Ge", "Ge", "Ge", "Ge", "Ge", "Ge", "Ge", "Ge", "Ge", "Ge", "Ge", "Ge", "Ge", "Ge", "Ge", "Ge", "Ge", "Ge", "Ge", "Ge", "Ge", "Ge", "Ge", "Ge", "Ge", "Ge", "Ge", "Ge", "Ge", "Ge", "Ge", "Ge", "Ge", "Ge", "Ge", "Ge", "Ge", "Ge", "Ge", "Ge", "Ge", "Ge", "Ge", "Ge", "Ge", "Ge", "Ge", "Ge", "Ge", "Ge", "Ge", "Ge", "Ge", "Ge", "Ge", "Ge", "Ge", "Ge", "Ge", "Ge", "Ge", "Zn", "Se", "Cd", "S", "Cd", "Se", "Zn", "Se", "Zn", "Se", "Cd", "Se", "Zn", "S", "Cd", "S", "Cd", "Se", "Cd", "S", "Cd", "S", "Zn", "S", "Zn", "S", "Cd", "S", "Cd", "S", "Cd", "S", "Zn", "Se", "Cd", "S", "Cd", "Se", "Zn", "Se", "Zn", "Se", "Cd", "Se", "Zn", "S", "Cd", "S", "Cd", "Se", "Cd", "S", "Cd", "S", "Zn", "S", "Zn", "S", "Cd", "S", "Cd", "S", "Cd", "S"], "positions_A": [[0.001, 0.134, 1.153], [0.007, 1.672, 3.043], [2.004, 3.072, 3.041], [2.015, 4.3, 0.942], [0.008, 0.207, 5.006], [0.009, 1.635, 6.994], [2.006, 3.05, 7.01], [2.005, 4.476, 5.025], [0.009, 0.22, 8.988], [0.01, 1.628, 10.98], [2.009, 3.037, 11.003], [2.008, 4.459, 9.01], [0.007, 0.252, 12.996], [-0.01, 1.535, 15.076], [1.976, 2.965, 14.908], [1.994, 4.483, 12.982], [-0.001, 5.679, 1.022], [0.009, 7.287, 2.92], [2.008, 8.71, 3.014], [1.999, 10.065, 0.993], [0.009, 5.886, 4.953], [0.008, 7.282, 6.972], [2.006, 8.69, 7.02], [2.003, 10.092, 5.026], [0.009, 5.872, 8.976], [0.009, 7.304, 10.965], [2.01, 8.712, 11.006], [2.009, 10.115, 9.003], [0.004, 5.892, 12.953], [0.002, 7.129, 15.05], [1.994, 8.518, 14.873], [2.0, 10.128, 13.014], [4.002, 0.156, 1.099], [3.999, 1.666, 3.022], [5.998, 3.066, 3.031], [5.981, 4.297, 0.932], [4.003, 0.2, 4.985], [4.006, 1.638, 6.969], [6.005, 3.052, 7.004], [6.003, 4.475, 5.015], [4.005, 0.224, 8.962], [4.002, 1.62, 10.96], [5.999, 3.031, 10.999], [6.003, 4.457, 9.008], [4.0, 0.246, 12.973], [4.002, 1.619, 14.984], [6.013, 2.979, 14.898], [6.007, 4.487, 12.971], [4.0, 5.708, 1.077], [4.001, 7.291, 2.969], [5.998, 8.703, 3.018], [5.999, 10.062, 1.001], [4.004, 5.881, 4.983], [4.006, 7.285, 6.991], [6.004, 8.693, 7.025], [6.004, 10.092, 5.027], [4.006, 5.872, 8.989], [4.002, 7.289, 10.985], [5.997, 8.708, 11.019], [6.001, 10.114, 9.014], [4.004, 5.884, 12.985], [4.008, 7.155, 15.069], [6.013, 8.546, 14.906], [6.003, 10.134, 13.023], [7.912, -0.075, 16.854], [7.957, 1.094, 18.986], [1.944, 2.78, 18.959], [2.003, 4.259, 16.875], [-0.005, -0.188, 21.266], [7.969, 1.306, 23.424], [2.028, 2.672, 23.385], [1.895, 3.957, 21.314], [7.981, 5.587, 16.901], [7.952, 6.519, 19.206], [1.996, 8.153, 19.112], [1.902, 9.746, 16.991], [7.914, 5.347, 21.381], [7.957, 6.621, 23.315], [1.951, 8.151, 23.239], [2.011, 9.593, 21.189], [4.067, -0.017, 16.912], [4.019, 1.247, 19.19], [6.047, 2.863, 19.068], [5.989, 4.245, 16.891], [3.985, -0.147, 21.384], [4.006, 1.433, 23.353], [5.956, 2.724, 23.33], [6.073, 3.968, 21.356], [4.006, 5.62, 16.919], [4.021, 6.658, 19.023], [5.989, 8.248, 19.033], [6.097, 9.718, 16.932], [4.036, 5.45, 21.253], [4.01, 6.743, 23.417], [6.025, 8.227, 23.279], [5.965, 9.599, 21.177], [7.908, -0.197, 25.338], [7.957, 1.115, 27.36], [1.943, 2.796, 27.321], [2.007, 4.137, 25.2], [-0.002, -0.27, 29.584], [7.986, 1.363, 31.698], [2.071, 2.757, 31.785], [1.912, 3.972, 29.664], [7.97, 5.334, 25.263], [7.954, 6.479, 27.473], [1.993, 8.132, 27.417], [1.892, 9.705, 25.328], [7.919, 5.344, 29.701], [7.976, 6.75, 31.599], [1.953, 8.395, 31.747], [2.02, 9.545, 29.499], [4.042, -0.112, 25.353], [4.01, 1.252, 27.558], [6.036, 2.87, 27.414], [5.965, 4.113, 25.215], [3.99, -0.212, 29.721], [4.01, 1.368, 31.749], [5.931, 2.814, 31.72], [6.061, 3.985, 29.689], [3.998, 5.402, 25.304], [4.016, 6.63, 27.292], [5.991, 8.216, 27.335], [6.077, 9.71, 25.306], [4.035, 5.481, 29.56], [4.0, 6.853, 31.723], [6.029, 8.42, 31.735], [5.963, 9.546, 29.473]]}, "run_times": ["r²SCAN+rVV10 relaxation of a strained layer in VASP, 2 runs (4 to 32 atoms): 121 to 1,878 s each on 16 vCPUs (AMD EPYC).", "r²SCAN and HSE06 levels of a strained layer in VASP, 2 runs (4 to 32 atoms): 413 to 2,084 s each on 16 vCPUs (AMD EPYC, Intel Xeon).", "r²SCAN levels of a strained layer, without and with spin–orbit coupling, in VASP, 2 runs (4 to 32 atoms): 45 to 1,088 s each on 16 vCPUs (AMD EPYC).", "r²SCAN relaxation of the superlattice in VASP, 2 runs (128 atoms): 1,535 to 4,327 s each on 60 vCPUs (AMD EPYC)."]}